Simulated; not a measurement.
{"formula": "Cu3NbSe2S2", "space_group": "Cmm2", "property": "electric field gradients and quadrupole couplings", "method": {"name": "r²SCAN", "program": "dft", "known_error": "In our tests on 74 crystals, 83 quadrupole couplings of various elements lay typically 10% from the measured ones, and within 25% four times in five, though small ones can be far off."}, "notes": ["The gradients are for atoms at rest. Vzz is the tensor's principal value of largest size. A coupling is the size of eQVzz/h, for the isotope's tabulated quadrupole moment Q (Stone, IAEA, INDC(NDS)-0833, 2021). A site's number counts its element's sites in the structure's order.", "The remaining notes are on the crystal's structure and ground state.", "r²SCAN puts Cu's and Ag's filled d levels too high, so such a compound's gap is typically 0.6 to 1.1 eV too narrow, and can close."], "structure": {"cell": {"a": 7.763, "b": 8.004, "c": 5.568}, "sites": [["Cu", "2a", 0, 0, 0], ["Cu", "4c", 0.25, 0.25, 0.4815], ["Nb", "2a", 0, 0, 0.4952], ["Se", "4d", 0.2585, 0, 0.7445], ["S", "4e", 0, 0.2344, 0.2519]], "relaxed_in": "r²SCAN", "starting_structure": "a calculated one from the Materials Project"}, "values": {"sites": {"Cu1": {"Vzz_1e21_V_per_m2": -1.44, "asymmetry": 0.35, "Vzz_axis": "along c", "isotope": "63Cu", "quadrupole_coupling_size_MHz": 7.65, "highest_NQR_line_MHz": 3.9}, "Cu2": {"Vzz_1e21_V_per_m2": -1.5, "asymmetry": 0.02, "Vzz_axis": "at 45° to its shortest bond (to S)", "isotope": "63Cu", "quadrupole_coupling_size_MHz": 7.99, "highest_NQR_line_MHz": 4.0}, "Nb": {"Vzz_1e21_V_per_m2": 0.76, "asymmetry": 0.56, "isotope": "93Nb", "quadrupole_coupling_size_MHz": 5.92, "highest_NQR_line_MHz": 0.961}, "Se": {"Vzz_1e21_V_per_m2": -7.17, "asymmetry": 0.12}, "S": {"Vzz_1e21_V_per_m2": -4.24, "asymmetry": 0.08, "isotope": "33S", "quadrupole_coupling_size_MHz": 7.12, "highest_NQR_line_MHz": 3.57}}}, "ground_state": {"method": "r²SCAN", "program": "dft", "energy_above_hull_meV_per_atom": 0, "magnetic_order": "none"}, "notes_on_the_results": {"notes": ["By Löwdin's projections, Cu1's d orbitals hold 9.74 electrons, and dxy + dx²−y² − (dxz + dyz)/2 − dz² is +0.03, with z along the axis of Vzz; Cu2's d orbitals hold 9.74 electrons, and dxy + dx²−y² − (dxz + dyz)/2 − dz² is +0.04, with z along the axis of Vzz. These counts move charge from anions to cations, so they compare only between sites with like neighbours, and to about 0.03 electron. A positive imbalance makes Vzz more positive, but uneven p orbitals, which aren't counted, often outweigh it."]}, "run_times": {"this_property": ["r²SCAN single point with electric field gradients (8 atoms, 240 k-points): 18 s on 4 vCPUs (AMD EPYC).", "r²SCAN single point (8 atoms, 240 k-points): 24 s on 4 vCPUs (AMD EPYC).", "Together these used 2.8 vCPU-minutes."]}}